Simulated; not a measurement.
{"material": "amorphous SiO₂/largely crystalline HfO₂ with an oxide layer of 75% Tb and 25% Y", "family": "dipole layers between amorphous silica and largely crystalline hafnia", "design": {"dopant": "Tb", "codopant": "Y", "share": 25}, "added_cations_1e14_per_cm2": {"Tb": 5.44, "Y": 1.81}, "method": "Learned potentials made this structure. NEP89 quenched the two films, and PET-MAD relaxed them, and then, with every mass set to 25 u, melted the middle of the stack at 5000 K, held it at 3200 K for 4.5 ps, cooled it to 1400 K in 9 ps and then to 100 K, and relaxed it. r²SCAN in our DFT code at 500 eV (PAW, Γ point, dipole correction) then relaxed it for up to 12 steps, towards 0.12 eV/Å. Atoms tagged 0 stayed where the potentials put them, and those tagged 2 moved as one body. The undoped stacks' and crystalline oxides' values were calculated beforehand in our DFT code, with the same PAW files. A threshold shift is the vacuum step of a blank, which is the same stack with a layer of HfO₂, less this stack's. The learned potential is poor for open 4f shells, so it melted Y in place of Tb, and only the DFT relaxation tells the two apart. There Tb is trivalent, with its 4f electrons held in the core, so their levels are left out of the gap.", "check_against_measurements": "This method missed its check: for six elements, differences between mean shifts were 0.32 V off, where 0.25 was allowed and predicting no change gives 0.44. That supports a large change's direction, and not its size. The other quantities are unchecked. No measured shift was compared for Tb. Measured with Y alone, in other stacks: −0.14 V for 0.1 nm of its oxide, and −0.22 V for 0.7 nm (Zheng et al., IEEE Transactions on Electron Devices, 2022).", "limits": "There is no silicon channel, gate metal or fixed charge, and the layer was put at the interface by hand. The potentials have no explicit long-range electrostatics. PET-MAD's energies favour large dipoles more than r²SCAN's do, so it probably exaggerates differences between layers. The slab's free faces can set its gap. The melt's height is fixed by an assumed volume for each oxide, which the added thickness mostly repeats.", "note": "This is one small glass. Its step scatters from glass to glass by 0.6 to 1.2 V, depending on the layer, so only the mean of many is a prediction. A state's shares are as our DFT code divides it among the atoms, and another division would give other shares.", "caution": "Some of these results are doubtful; see the notes after them.", "zero_of_the_shifts": "The blank only adds HfO₂ to HfO₂, which should shift nothing, yet its vacuum step lies 0.26 ± 0.05 V from that of the stack with no layer, for an unknown cause. So the zero of these shifts is unsure by about that much, and those from the blank were mostly more negative than the measured ones.", "threshold_shift_of_all_cells_V": {"mean": -0.45, "standard_error": 0.07, "cells": 126, "mean_from_the_stack_with_no_layer": -0.193}, "r2SCAN": {"vacuum_step_hafnia_less_silica_eV": -2.412, "slab_gap_eV": 3.176, "highest_filled_state_shares": {"Si": 0.01, "O": 0.96, "Hf": 0.01, "Tb": 0.01, "Y": 0.01}, "lowest_empty_state_shares": {"Si": 0.0, "O": 0.43, "Hf": 0.56, "Tb": 0.0, "Y": 0.0}, "threshold_shift_V": 0.559, "largest_force_left_eV_per_angstrom": 0.595, "dopants": {"Tb": {"effective_coordination_number": 5.58, "oxygen_bond_angstrom": 2.318, "share_of_its_oxygens_on_Si": 0.52, "share_of_its_oxygens_on_Hf": 0.52}, "Y": {"effective_coordination_number": 5.94, "oxygen_bond_angstrom": 2.311, "share_of_its_oxygens_on_Si": 0.46, "share_of_its_oxygens_on_Hf": 0.69}}, "Si_O_Si_bridges": 41, "oxygens_on_one_Si": 15, "O_O_bonds": 0}, "structure_from_the_learned_potentials": {"cell_angstrom": [10.5, 10.5, 29.0], "elements": "Si Si Si O O O O O Si O O O O O O O O O Si O Si O O O Si O O O O O Si O Si O O Si Si O Si Si Si O O O Si O O O Si O O Si O Si Si O O O O O O O O Si O O O Si Si O Si Si Hf O O Hf Hf O Hf O O O O O O Hf O Hf O Hf Hf O O Hf Hf O O O O Hf O O Hf O O O O Hf Hf Hf O Hf O O O O O Hf O O O O O Hf O Hf Hf O Hf O O O Hf O Hf O O O O O Hf O O O Tb O O O O Tb Tb O Tb O Y O Tb Y O O O O Tb O", "tags": "10100011001001011011010010101011010110001111011001101101000110010101100012212221222112122222121212221112112111221111212111212122111122222121112111111111111111111111", "positions_angstrom": [[6.24, 8.406, 11.092], [5.356, 6.507, 5.785], [5.218, 2.521, 8.946], [4.18, 5.397, 5.624], [1.628, 4.806, 5.553], [1.114, 8.47, 7.719], [2.926, 3.453, 15.323], [5.25, 7.891, 12.245], [8.049, 5.33, 5.997], [6.78, 2.412, 8.45], [7.814, 1.048, 14.326], [6.089, 2.103, 5.933], [2.906, 4.525, 7.848], [2.413, 2.222, 12.882], [0.042, 10.028, 5.92], [0.726, 4.497, 11.093], [7.658, 7.711, 11.34], [6.75, 5.894, 5.192], [3.51, 5.314, 9.092], [5.762, 1.602, 12.828], [1.043, 8.726, 6.127], [5.592, 8.012, 9.645], [2.514, 9.02, 5.568], [9.442, 9.755, 8.253], [0.566, 1.143, 9.517], [4.476, 9.098, 7.471], [6.248, 10.044, 11.186], [7.927, 3.803, 6.505], [3.751, 0.23, 11.802], [8.487, 1.21, 6.702], [1.755, 5.652, 11.839], [1.938, 1.53, 10.312], [0.017, 8.71, 8.877], [8.312, 7.644, 14.566], [3.513, 2.834, 5.911], [2.304, 0.981, 11.83], [9.825, 3.85, 10.652], [0.571, 7.324, 5.467], [4.574, 1.642, 6.284], [4.758, 7.742, 8.305], [2.024, 3.358, 13.93], [9.992, 2.273, 10.147], [5.144, 1.866, 10.39], [2.186, 4.807, 13.214], [0.358, 5.767, 5.906], [2.847, 5.436, 10.531], [0.589, 9.952, 9.857], [5.62, 6.753, 7.368], [9.351, 6.058, 8.431], [0.426, 6.706, 12.3], [9.11, 4.857, 9.524], [4.083, 9.208, 5.89], [4.8, 4.14, 9.183], [8.276, 6.354, 15.572], [9.804, 0.37, 7.124], [9.793, 7.359, 9.333], [4.896, 7.964, 5.166], [0.142, 5.61, 7.526], [4.504, 1.344, 7.889], [8.867, 3.976, 11.993], [3.564, 8.569, 14.165], [0.369, 1.413, 7.829], [4.37, 0.25, 5.467], [4.137, 7.327, 13.243], [9.456, 5.36, 5.17], [8.602, 5.15, 14.517], [3.315, 7.041, 8.472], [5.257, 0.77, 11.549], [6.273, 1.659, 14.362], [8.207, 6.273, 7.317], [3.06, 4.377, 6.225], [7.349, 2.369, 6.914], [6.327, 7.557, 17.956], [9.865, 5.044, 23.778], [6.368, 7.851, 23.833], [8.134, 10.12, 19.721], [1.118, 9.002, 23.402], [9.867, 10.294, 23.779], [8.116, 3.752, 23.407], [4.774, 0.993, 18.146], [1.117, 7.532, 22.012], [1.115, 5.008, 21.82], [2.866, 5.044, 23.773], [9.56, 6.356, 16.625], [4.293, 8.727, 18.234], [2.867, 1.168, 22.303], [1.082, 0.798, 18.231], [8.119, 9.001, 23.407], [6.364, 2.602, 23.834], [6.366, 1.165, 22.309], [1.116, 3.752, 23.402], [8.114, 2.281, 22.02], [9.941, 3.544, 19.828], [2.868, 6.418, 22.304], [8.314, 4.732, 19.655], [4.625, 10.258, 21.821], [4.898, 3.558, 17.778], [2.868, 7.854, 23.829], [4.622, 5.008, 21.822], [4.617, 3.752, 23.404], [9.872, 1.174, 16.322], [1.028, 6.023, 18.172], [0.959, 10.076, 19.804], [8.117, 7.531, 22.018], [9.624, 8.837, 20.012], [5.364, 0.845, 15.368], [8.116, 5.005, 21.823], [2.858, 7.194, 18.07], [9.984, 7.412, 18.505], [0.872, 10.083, 16.406], [4.619, 7.532, 22.015], [9.864, 1.166, 22.306], [2.862, 6.044, 20.1], [7.923, 0.894, 18.15], [6.846, 6.154, 16.377], [9.626, 9.116, 17.428], [8.116, 10.256, 21.824], [6.409, 2.31, 18.499], [6.366, 5.042, 23.781], [9.799, 0.93, 20.097], [7.94, 6.596, 18.839], [2.877, 0.348, 20.179], [1.115, 10.257, 21.82], [9.817, 2.044, 18.108], [9.87, 7.854, 23.83], [4.716, 10.181, 19.616], [4.62, 9.002, 23.404], [1.114, 2.281, 22.012], [1.135, 4.638, 19.659], [6.512, 8.912, 19.565], [6.352, 1.018, 20.193], [9.964, 6.059, 20.192], [6.368, 6.416, 22.308], [4.617, 2.283, 22.014], [9.866, 6.417, 22.305], [6.367, 10.292, 23.782], [2.868, 10.295, 23.772], [2.56, 0.578, 16.035], [2.865, 2.604, 23.828], [0.863, 3.451, 17.644], [4.434, 4.642, 19.607], [2.82, 3.464, 19.524], [9.867, 2.604, 23.831], [4.891, 6.255, 18.515], [2.906, 2.25, 17.382], [0.485, 3.394, 14.515], [6.498, 3.22, 14.799], [3.077, 5.792, 16.647], [6.38, 3.906, 19.92], [8.376, 9.767, 15.573], [8.773, 6.381, 12.548], [1.236, 10.459, 12.4], [8.849, 3.049, 14.025], [2.13, 8.456, 16.625], [4.979, 4.789, 15.671], [2.779, 7.02, 12.369], [1.061, 5.04, 16.137], [4.251, 9.649, 15.978], [0.009, 9.412, 14.776], [6.479, 8.916, 16.549], [4.744, 6.13, 14.101], [8.127, 3.438, 18.04], [1.411, 8.606, 13.273], [1.4, 8.31, 19.1]]}, "structure_after_r2SCAN": {"cell_angstrom": [10.5, 10.5, 29.0], "elements": "Si Si Si O O O O O Si O O O O O O O O O Si O Si O O O Si O O O O O Si O Si O O Si Si O Si Si Si O O O Si O O O Si O O Si O Si Si O O O O O O O O Si O O O Si Si O Si Si Hf O O Hf Hf O Hf O O O O O O Hf O Hf O Hf Hf O O Hf Hf O O O O Hf O O Hf O O O O Hf Hf Hf O Hf O O O O O Hf O O O O O Hf O Hf Hf O Hf O O O Hf O Hf O O O O O Hf O O O Tb O O O O Tb Tb O Tb O Y O Tb Y O O O O Tb O", "tags": "10100011001001011011010010101011010110001111011001101101000110010101100012212221222112122222121212221112112111221111212111212122111122222121112111111111111111111111", "positions_angstrom": [[6.392, 8.404, 10.989], [5.356, 6.507, 5.785], [5.227, 2.501, 8.972], [4.18, 5.397, 5.624], [1.628, 4.806, 5.553], [1.114, 8.47, 7.719], [3.27, 3.261, 14.827], [5.506, 7.915, 12.224], [8.049, 5.33, 5.997], [6.78, 2.412, 8.45], [7.882, 0.831, 13.94], [6.089, 2.103, 5.933], [2.906, 4.525, 7.848], [2.874, 2.551, 12.29], [0.042, 10.028, 5.92], [0.528, 4.676, 11.17], [7.835, 7.739, 11.104], [6.75, 5.894, 5.192], [3.537, 5.301, 9.065], [5.497, 1.168, 12.998], [1.043, 8.726, 6.127], [5.599, 7.981, 9.634], [2.514, 9.02, 5.568], [9.442, 9.755, 8.253], [0.623, 1.121, 9.454], [4.476, 9.098, 7.471], [6.334, 10.045, 11.054], [7.927, 3.803, 6.505], [3.695, 0.083, 11.523], [8.487, 1.21, 6.702], [1.795, 5.776, 11.725], [2.075, 1.542, 10.001], [0.017, 8.71, 8.877], [8.415, 7.377, 14.074], [3.513, 2.834, 5.911], [2.442, 1.163, 11.549], [9.797, 3.8, 10.588], [0.571, 7.324, 5.467], [4.574, 1.642, 6.284], [4.758, 7.742, 8.305], [2.269, 3.347, 13.546], [10.1, 2.25, 10.13], [5.209, 1.876, 10.457], [2.109, 4.949, 13.161], [0.358, 5.767, 5.906], [2.758, 5.302, 10.444], [0.619, 9.924, 9.882], [5.62, 6.753, 7.368], [9.351, 6.058, 8.431], [0.604, 6.967, 12.025], [9.074, 4.85, 9.501], [4.083, 9.208, 5.89], [4.81, 4.123, 9.184], [8.46, 6.167, 15.151], [9.804, 0.37, 7.124], [9.821, 7.343, 9.334], [4.896, 7.964, 5.166], [0.142, 5.61, 7.526], [4.504, 1.344, 7.889], [8.775, 3.771, 11.848], [3.689, 8.565, 13.936], [0.369, 1.413, 7.829], [4.37, 0.25, 5.467], [4.277, 7.311, 13.052], [9.456, 5.36, 5.17], [9.16, 4.939, 14.323], [3.315, 7.041, 8.472], [5.239, 0.643, 11.493], [6.445, 1.569, 14.221], [8.207, 6.273, 7.317], [3.06, 4.377, 6.225], [7.349, 2.369, 6.914], [6.406, 7.235, 17.458], [9.928, 4.623, 23.22], [6.431, 7.43, 23.276], [8.279, 9.739, 19.113], [1.181, 8.581, 22.845], [9.93, 9.873, 23.221], [8.178, 3.331, 22.849], [4.653, 0.602, 17.669], [1.18, 7.112, 21.454], [1.178, 4.587, 21.262], [2.928, 4.624, 23.216], [9.638, 6.435, 16.262], [4.468, 8.351, 17.74], [2.93, 0.748, 21.746], [1.215, 0.606, 17.708], [8.182, 8.58, 22.849], [6.426, 2.181, 23.276], [6.429, 0.744, 21.751], [1.179, 3.332, 22.844], [8.177, 1.86, 21.463], [9.978, 3.172, 19.264], [2.93, 5.998, 21.746], [8.304, 4.319, 19.08], [4.688, 9.837, 21.263], [4.91, 3.23, 17.221], [2.93, 7.434, 23.271], [4.685, 4.588, 21.264], [4.68, 3.331, 22.846], [9.984, 0.962, 15.747], [1.088, 5.748, 17.684], [1.034, 9.759, 19.232], [8.18, 7.11, 21.46], [9.723, 8.464, 19.683], [5.843, 1.03, 15.624], [8.179, 4.584, 21.266], [2.941, 6.884, 17.6], [10.103, 7.128, 18.183], [1.058, 9.918, 15.928], [4.682, 7.112, 21.458], [9.927, 0.745, 21.749], [2.966, 5.681, 19.551], [8.028, 0.526, 17.525], [7.031, 5.89, 15.889], [9.767, 9.049, 17.27], [8.179, 9.835, 21.266], [6.412, 1.83, 17.706], [6.429, 4.622, 23.223], [9.862, 0.58, 19.543], [7.937, 6.214, 18.418], [2.935, -0.033, 19.677], [1.178, 9.837, 21.262], [9.873, 1.75, 17.589], [9.933, 7.433, 23.272], [4.802, 9.813, 19.133], [4.683, 8.581, 22.847], [1.177, 1.86, 21.455], [1.174, 4.287, 19.084], [6.638, 8.546, 19.058], [6.429, 0.63, 19.567], [10.018, 5.653, 19.664], [6.431, 5.995, 21.75], [4.68, 1.862, 21.457], [9.929, 5.996, 21.748], [6.43, 9.871, 23.225], [2.931, 9.874, 23.215], [2.684, 0.414, 15.416], [2.928, 2.184, 23.27], [0.865, 3.248, 17.087], [4.52, 4.256, 19.039], [2.865, 3.129, 18.976], [9.93, 2.183, 23.274], [4.978, 5.862, 17.891], [2.919, 2.103, 16.816], [0.782, 3.064, 14.137], [6.745, 3.14, 14.408], [3.036, 5.607, 16.104], [6.424, 3.488, 19.31], [8.526, 9.564, 15.185], [9.007, 6.278, 12.147], [1.236, 10.973, 12.326], [9.112, 2.756, 13.781], [2.257, 8.372, 16.351], [5.078, 4.618, 15.306], [2.979, 7.055, 12.087], [0.945, 4.976, 15.563], [4.459, 9.606, 15.717], [0.175, 9.132, 14.353], [6.608, 8.672, 16.094], [4.812, 6.049, 13.846], [8.169, 3.074, 17.424], [1.663, 8.878, 12.748], [1.509, 7.933, 18.746]]}, "notes_on_the_results": {"known_limit": "Where our DFT code holds a lanthanide's 4f shell in the core, it uses pslibrary's PAW files with an added f projector. That projector was set by agreement with VASP, so a repeat in VASP isn't wholly independent. "}, "run_times": ["melt and quench of 2 cells with the learned potential PET-MAD, 64 runs (164 atoms): 2,499 to 4,549 s each on 4 vCPUs (AMD EPYC, Intel Xeon).", "r²SCAN relaxation in our DFT code, 127 runs (164 atoms): 147 to 1,082 s each on 16 vCPUs (AMD EPYC, Intel Xeon).", "HSE06 single point in our DFT code, 4 runs (164 atoms): 562 to 1,181 s each on 16 vCPUs (AMD EPYC, Intel Xeon)."]}